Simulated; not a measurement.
{"formula": "SrCu2Au4", "space_group": "I4/mmm", "property": "relaxed structure and formation energy", "method": {"name": "r²SCAN", "program": "dft", "known_error": "On alloys and other crystals with few anions or none in our tests, it missed measured formation enthalpies by 0.05 eV per atom and volumes by 1.5% on average. Its competing phases and elements may have used any of our builds. Put on one zero, their energies agreed within 0.13 meV per atom in nine of ten, but about one magnetic run in fifty ended in another state."}, "notes": ["A learned potential took the relaxation's first steps, and DFT finished it. No distortion of lower symmetry was looked for, except any that an order of spins or orbitals brings, so the crystal may be unstable against one.", "The values with spin–orbit coupling rest on a further run, with no atom moved. All the others leave it out.", "The hull is built from a list of measured and predicted phases of these elements, in the same method. Most of those were relaxed by a learned potential and then loosely by DFT, which in a few left the potential's cell as it was.", "In our tests the cohesive energies of 22 transition metals missed by 0.4 eV per atom on average, and a compound carries its elements' errors in proportion.", "The states at the Fermi level are averaged over about 0.1 eV.", "The formation energy is relative to fcc Sr (ferromagnetic in r²SCAN, unlike the real metal; the moments lower that metal by about 8 meV per Sr atom), fcc Cu and fcc Au.", "Our list of phases has no other structure of this formula, so none was compared."], "structure": {"cell": {"a": 7.031, "c": 5.223}, "sites": [["Sr", "2a", 0, 0, 0], ["Cu", "4d", 0, 0.5, 0.25], ["Au", "8h", 0.3013, 0.3013, 0]], "relaxed_in": "r²SCAN", "before_relaxation": {"source": "a calculated one from the Alexandria database", "space_group": "I4/mmm", "cell": {"a": 7.135, "c": 5.266}, "sites": [["Sr", "2a", 0, 0, 0], ["Cu", "4d", 0, 0.5, 0.25], ["Au", "8h", 0.3016, 0.3016, 0]]}}, "values": {"formation_energy_eV_per_atom": -0.314, "energy_above_hull_meV_per_atom": 75, "cohesive_energy_eV_per_atom": 3.64, "band_gap_eV": 0.0, "states_at_fermi_level_per_eV_per_atom": 0.36, "unenhanced_sommerfeld_coefficient_mJ_per_K2_per_mol_of_atoms": 0.85, "density_g_per_cm3": 12.89, "volume_Å3_per_atom": 18.45, "magnetic_order": "none", "formation_energy_with_spin_orbit_eV_per_atom": -0.313, "band_gap_with_spin_orbit_eV": 0.0, "states_at_fermi_level_with_spin_orbit_per_eV_per_atom": 0.39, "dimensions_of_bonding": 3, "is_polar": false, "nearest_neighbours_Å": {"Cu–Cu": 2.61, "Au–Au": 2.79, "Sr–Au": 3.0}, "neighbours": {"Sr": "12 Au (4 at 3.00 and 8 at 3.27 Å)", "Cu": "2 Cu at 2.61 Å and 8 Au at 2.85 Å", "Au": "4 Au (2 at 2.79 and 2 at 2.80 Å), 4 Cu at 2.85 Å and 3 Sr (1 at 3.00 and 2 at 3.27 Å)"}, "shortest_distances_of_other_pairs_Å": {"Sr–Cu": 3.75}, "lowest_mixture_of_other_formulas": [{"formula": "SrAu5", "space_group": "P6/mmm", "share_of_atoms": 0.571, "formation_energy_eV_per_atom": -0.482, "structure_is_from": "the Materials Project"}, {"formula": "Cu", "share_of_atoms": 0.286}, {"formula": "SrAu2", "space_group": "Imma", "share_of_atoms": 0.143, "formation_energy_eV_per_atom": -0.793, "structure_is_from": "the Materials Project"}], "energy_above_that_mixture_meV_per_atom": 75}, "notes_on_the_results": {"notes": ["No lower state came from starting with parallel spins."]}, "run_times": {"relaxation_and_ground_state": ["The learned potential PET-MAD, first guess at the structure, which DFT may not use (7 atoms): 11 s on 4 vCPUs (AMD EPYC).", "r²SCAN single point, 5 runs (7 atoms): from 8 s (96 k-points, spin-polarised) to 16 s (720 k-points) on 4 vCPUs (AMD EPYC), summing to 54 s.", "r²SCAN relaxation (7 atoms, 7×7×7 k-mesh, 5 steps): 12 s on 4 vCPUs (AMD EPYC).", "r²SCAN relaxation (7 atoms, 720 k-points, 4 steps): 7 s on 16 vCPUs (AMD EPYC).", "r²SCAN single point with band energies (7 atoms, 320 k-points, bands at 216 k-points): 22 s on 4 vCPUs (AMD EPYC).", "r²SCAN single point with density of states (7 atoms, 6×6×6 k-mesh, 12×12×12 k-mesh for the density of states): 17 s on 4 vCPUs (AMD EPYC).", "r²SCAN+SOC single point with density of states (7 atoms, 6×6×6 k-mesh, 12×12×12 k-mesh for the density of states): 23 s on 16 vCPUs (AMD EPYC).", "Together these used 16 vCPU-minutes."]}}